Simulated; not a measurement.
{"film": "amorphous In–Ga oxide (In:Ga = 1:5)", "defect": "an oxygen vacancy", "method": "Plane-wave PAW DFT in VASP 6.6.1, with the potentials In_d, Ga_d_GW, Zn, O and H, at 450 eV, in a periodic amorphous cell of about 72 metal atoms, made self-consistent at the one k-point (¼, ¼, ¼). Each run begins with a rough one in PBEsol, which in a charged cell gives a BRMIX warning, as it starts from neutral atoms. Every run is a single point at a structure that r²SCAN relaxed in our DFT code, in a cell that a learned potential had quenched. A defect's structure is a minimum from a search about one site. It needn't be the lowest there, nor its charge the stable one. The cell has one defect for about 100 O, and a uniform background cancels any charge. Its O are matched to the perfect film's by the least movement, which also names any vacant site, and a distance from the defect is from the nearest of that site and its H. r²SCAN and LAK are meta-GGAs, and HSE06 is a screened hybrid. A quadrupole coupling, as NMR sees it, is C_Q = eQV_zz/h, where V_zz is the largest principal value in size of the electric field gradient at the nucleus, with the atoms at rest and no spin. η is that tensor's asymmetry, from 0 to 1, and near 1 the sign of C_Q means little. Q is 2.85783 for ²H, −25.58 for ¹⁷O, 772 for ¹¹⁵In, 107 for ⁷¹Ga and 122 for ⁶⁷Zn, in mb (Pyykkö, Mol. Phys. 116, 1328, 2018), the last good to 8%. The cores are frozen, so their polarisation is left out. The atoms described are any H, any hydroxyl's O, the nearest metal to any H on metal and, where electrons are trapped, the nearby metal or pair of metals whose spheres gain most s electrons in r²SCAN. Beside an H, those must also match the metals that hold the electrons in our DFT code. If that leaves no O or no metal, the most changed one is added, which is that within 4 Å whose 1s level the defect moves most, up or down. In, Ga and Zn count as bonded to O within 2.65, 2.35 and 2.5 Å, and to H within 2.45, 2.2 and 2.25, and H to O within 1.3.", "film's_making": "The film is modelled by 8 cubic, periodic and stoichiometric cells of 180 atoms, with no surface and no hydrogen of their own. A learned potential cooled each from a melt, at 10 K/ps from 1,900 to 700 K, at no pressure. r²SCAN relaxed the cells to zero pressure, though a cube keeps a shear stress of about 1 GPa, and aged them: it put a vacancy (neutral, and +2) or a proton at each O, or a hydride beside each metal atom, relaxed, undid that and relaxed again, and kept any form that was over 0.04 eV lower with no O–O or metal–metal bond. A wider search can still find lower ones. A sputtered or ALD film isn't made so, and its structure may differ.", "known_errors": "Against PySCF's r²SCAN with all electrons in 11 small molecules, the gradients at In, Ga and Zn were on average 10 to 12% too small with the usual potentials, and 2 to 4% with semicore ones, which free the next s and p shells. With either they were about 4% too small at O, and 3% too large at H. In four cells of amorphous InGaZnO₄, semicore potentials raised In's by 10%, Ga's by 9% and Zn's by 4%. No value here is corrected for that. In five defects' cells with the usual potentials, a cutoff of 600 eV or four k-points moved an element's in r²SCAN by under 1% on average. No larger cell was tried, and no second code has repeated a film.", "lab_check": "Against seven measured couplings of Zn, Ga and O in crystalline oxides and hydroxides, r²SCAN's median miss was 20%, which misses our bar of 15%, LAK's 20% and HSE06's 18%. r²SCAN's were 20 to 26% too small at three Ga, 43% at the one Zn, and up to 17% too large at three O. With semicore potentials, which we tried afterwards, its median miss was 18%. We found none at In or H, or in a film.", "series": "Quadrupole couplings: oxygen vacancies in amorphous In–Ga oxide (In:Ga = 1:5)", "cell": {"name": "cell 2, site 177", "atoms_with_no_defect": "In12 Ga60 O108", "side_Å": 12.98, "film's_density_g/cm³": 5.5}, "charge": "+2", "metals_about_the_vacant_site_in_the_perfect_film": "InGa2", "atoms_within_4_Å_of_the_defect_or_described_below,_by_their_numbers_in_this_cell,_xyz_in_Å": "the vacant site: 0.00 0.00 0.00; Ga 65: -1.97 -0.05 -0.01; O 142: -1.33 1.46 0.95; O 136: -1.39 -1.27 -1.15; In 4: 0.76 1.63 1.57; Ga 27: 1.97 -1.46 0.42; O 130: 2.60 -0.12 -0.75; O 171: 2.13 0.01 1.79; O 99: 0.73 -2.37 1.51; O 116: -2.11 -1.17 1.62; O 121: 1.80 2.66 0.08; O 80: 1.74 -2.62 -1.08; O 89: 0.38 2.03 -2.66; O 114: -3.03 1.14 -0.97; Ga 49: -0.82 -2.23 2.43; O 103: -0.23 0.99 3.27; Ga 39: 1.83 2.67 -1.77; Ga 46: -1.84 1.80 2.80; Ga 13: -1.86 -2.88 -1.79; Ga 59: 0.57 0.67 -3.87", "about_this_form": ["This form is a minimum in r²SCAN, but not in HSE06. Relaxing it in HSE06 in our DFT code led to another structure, with a move of 1.0 Å and a formation energy about 0.4 eV lower. All values here, HSE06's included, are at r²SCAN's structure.", "A wider search in r²SCAN has since found a lower form at this site and charge.", "The film doesn't go back once this defect is undone, so its changes include a lasting rearrangement."], "nuclei": [{"nucleus": "¹⁷O of atom 136", "is": "the most changed O within 4 Å", "neighbours_(and_how_many_O_each_metal_has)": "Ga at 1.77 Å (4 O), Ga at 1.80 Å (4 O)", "from_the_defect_Å": 2.2, "in_the_perfect_film": "Ga at 1.85 Å (4 O), Ga at 1.92 Å (5 O), Ga at 1.94 Å (4 O)", "moved_from_there_Å": 1.4, "in_the_perfect_film_in_r²SCAN": {"C_Q_MHz": 6.7, "η": 0.28}, "C_Q_MHz": {"r²SCAN": -7.01, "LAK": -6.6, "HSE06": -7.27}, "η": {"r²SCAN": 0.69, "LAK": 0.71, "HSE06": 0.65}}, {"nucleus": "¹¹⁵In of atom 4", "is": "the most changed metal within 4 Å", "neighbours": "O at 2.08, 2.09, 2.13, 2.18 and 2.20 Å; nearest metal Ga at 2.88 Å", "from_the_defect_Å": 2.38, "in_the_perfect_film": "O at 2.10, 2.10, 2.15, 2.24, 2.25 and 2.32 Å; nearest metal Ga at 2.92 Å", "moved_from_there_Å": 0.35, "in_the_perfect_film_in_r²SCAN": {"C_Q_MHz": 216, "η": 0.66}, "C_Q_MHz": {"r²SCAN": 361, "LAK": 355, "HSE06": 378}, "η": {"r²SCAN": 0.51, "LAK": 0.51, "HSE06": 0.51}}], "other_atoms_within_4_Å": {"columns": "the atom (and its neighbours), its distance from the defect in Å, C_Q in MHz in the perfect film in r²SCAN, the same here in r²SCAN, LAK and HSE06, and η here in r²SCAN", "rows": ["Ga 65 (4 O, was 5 O) 1.97 18.3 39.4 39.3 40.6 0.64", "O 142 (InGa2, was InGa3) 2.19 -2.68 4.57 4.39 4.68 0.72", "Ga 27 (5 O, was 6 O) 2.49 -11.7 24.4 24.4 25.2 0.47", "O 130 (In2Ga, was In2Ga2) 2.71 3.78 3.07 2.80 3.29 0.56", "O 171 (In2Ga2) 2.78 -2.22 -3.17 -2.99 -3.28 0.80", "O 99 (Ga3) 2.90 4.67 5.34 5.12 5.44 0.52", "O 116 (Ga3) 2.91 5.67 6.01 5.66 6.20 0.38", "O 121 (InGa2) 3.21 3.01 3.30 3.03 3.52 0.54", "O 80 (InGa2) 3.32 5.41 5.06 4.68 5.29 0.76", "O 89 (InGa2) 3.37 6.33 5.57 5.20 5.77 0.12", "O 114 (Ga3) 3.38 5.10 5.79 5.36 6.04 0.15", "Ga 49 (4 O) 3.40 16.0 12.4 12.5 13.0 0.82", "O 103 (InGa2) 3.43 4.74 4.33 4.02 4.51 0.19", "Ga 39 (4 O) 3.69 13.7 23.5 23.6 24.5 0.69", "Ga 46 (4 O) 3.80 22.1 28.0 28.0 28.6 0.28", "Ga 13 (4 O) 3.87 -21.5 21.5 21.7 22.4 0.92", "Ga 59 (4 O) 3.97 12.5 13.2 13.2 13.7 0.42"]}, "run_times": ["r²SCAN ground state, with core levels and field gradients, in VASP, 2 runs (179 to 180 atoms): 622 to 658 s each on 16 vCPUs (Intel Xeon).", "LAK ground state, with core levels and field gradients, in VASP (179 atoms): 694 s on 16 vCPUs (Intel Xeon).", "HSE06 ground state, with core levels and field gradients, in VASP (179 atoms): 3,359 s on 16 vCPUs (AMD EPYC)."]}